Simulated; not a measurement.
{"step": "AlCl3* → AlCl2* + Cl*", "covered_by": "Cl*, 12 in the cell, or 8.8 a nm²", "face": "γ-TiAl(110)", "about": "Part of a network of reactions for the thermal atomic layer deposition of TiAl on itself. The slab was cut from the crystal at rev-vdW-DF2's lattice (a = 2.808, c = 4.064 Å), and is 8.4 Å thick, with its lowest 57% of atoms held and Al outermost. Its indices are those of the usual four-atom cell, whose a is √2 times that one. In rev-vdW-DF2 it had the lowest surface energy, by only 1 to 3%, of 8 endings of 5 low-index faces that aren't polar, each in its smallest cell, at chemical potentials midway between those of the film's equilibria with its two neighbouring solids. In rev-vdW-DF2's tests of this slab with Cl, CO and an adatom, a finer k-mesh than the energies' moved an energy of adsorption by up to 0.02 eV (1.3%), a wider cell (where the site was the same) by 0.02 eV (1.4%), and more held layers by 0.09 eV (6.0%), where the percentages are of those energies' mean size. The film is taken to be this form of the crystal, though it may grow in another, or be amorphous. The clean slab has no moment in rev-vdW-DF2, but r²SCAN+rVV10 has a magnetic state that is 5 meV an atom lower, which isn't used.", "method": "Plane-wave PAW DFT in our DFT code. rev-vdW-DF2 made the structures and vibrations, from starts that learned potentials proposed, and r²SCAN+rVV10, optB88-vdW and RPBE are single points on those structures. optB88-vdW is close kin to rev-vdW-DF2, so their agreement shows little. RPBE has no dispersion, so it binds large fragments too weakly, to the slab and to each other. A star marks what is adsorbed. Energies are electronic, with no zero-point energy unless they say so. PET-MAD ran with D3 dispersion. The slab is Al48Ti36, with its lowest 48 atoms held, in a cell of 1.37 nm² by 25 Å, with a dipole correction. Its k-mesh is 2×2 shifted for structures and 3×3 for energies, which are extrapolated from a Gaussian smearing of 0.2 eV. Each energy had a search for lower electronic states. rev-vdW-DF2's also tested for a magnet, and the other methods have spin only where it found one. In a bond or a structure the slab's atoms are marked (s) and the layer's (l), and z is from the slab's highest atom under the layer alone. Atoms count as bonded within 1.22 times the sum of their covalent radii plus 0.1 Å, and hollows of different stacking aren't told apart. Wavenumbers are with the slab held still, so by the reduced mass the stretch of a bond to one of its atoms is too low, by up to about half where that atom is much the lighter. The layer is held still too, so the stretch of a heavy atom's bond to one of its light atoms can be several times too low. The layer's copies are spectators, and whatever the equation names is added to them. Every structure has that same count, which stay whole on the slab but are arranged anew, and its energy is taken against the layer alone, as its own search arranged it, which needn't be the lowest way. What is added can squeeze the spectators into the rest of a small cell, which can cost more than on a wide face at this coverage. Only a metal atom that is added, bare or in a complex, may bond to spectators, and not if one of its ligands is their like. Any other bond to one counts as another species, and so as another step. Whether such a layer would form, or last at a process's temperature, isn't tested here. Each reactant and product is at its lowest found, in a cell of its own with the whole layer. But AlCl3* was sought by landing the free molecule, so a lower form may lie behind a barrier. A path may pass through such a form, and the values still count from the given one.", "the_layer_alone_in_rev-vdW-DF2": {"copies_by_their_bonds": {"Cl to 2 Al": 4, "Cl to 1 Al": 4, "Cl to 1 Al and 2 Ti": 2, "Cl to 2 Al and 2 Ti": 2}, "it_rebuilds_the_face": "It moves atoms of the slab by up to about 1.4 Å."}, "search": "The learned potential PET-MAD began 18 scans and 40 guesses with the bonds half made, tried tops in 64 further arrangements of the spectators, and refined the lowest. DFT tried 4 of its lowest paths, and a lower one may exist. Moves between sites, of the spectators too, are taken to be faster than the step.", "known_errors": ["Against 15 barriers of small molecules on Ru, Rh, Ir and NiAl, derived from measurements (three are those of functionals that match molecular beams, one of them RPBE), the mean absolute error was 0.41 eV (46% of the mean size) in rev-vdW-DF2, 0.50 (55%) in r²SCAN+rVV10, 0.35 (39%) in optB88-vdW and 0.16 (18%) in RPBE. On average rev-vdW-DF2 put the 7 from the gas 0.56 eV (77%) too low, the 5 splittings on the surface 0.29 eV (31%) too low and the 3 recombinations 0.28 eV (22%) too high. In rev-vdW-DF2, 29 differences between them of over 0.2 eV (0.87 on average) were 58% off, and 86% had the right sign. So rev-vdW-DF2 missed our pass mark (0.2 eV and 25%, with differences under 50% off and 85% right in sign). RPBE met it. Trends between faces are barely tested. No measured case had a halogen, a precursor or a large ligand, or was on Mo or a silicide.", "In all 26 whole reactions that were checked against tabulated enthalpies (of metal halides, carbonyls and RuO₄), all four methods put the way from the gaseous precursor to the film too far uphill, by a mean 1.6 to 1.9 eV a molecule (47% to 57% of the mean size). Their spread doesn't show this error, and how it's shared among the steps is unknown.", "That check is of clean faces. Among spectators only two values were checked, water's binding among O on Ru and CO's barrier to burning among O on Rh (with 0.44 of a layer, against the measured 0.5), and the mean absolute error was 0.18 eV (20% of the mean size) in rev-vdW-DF2, 0.33 (37%) in r²SCAN+rVV10, 0.18 (21%) in optB88-vdW and 0.27 (30%) in RPBE. These are too few for a pass.", "A lower arrangement may exist. A fragment that is no step's reactant has seldom had such a start.", "Of 161 random states and tops on covered faces, a search twice as long from another seed found one lower by over 0.1 eV for 29 (18%), by 1.12 eV at most, and only a higher one for 25. It found one for 1 of the 2 that had none.", "In 14 random cases with no spin in the narrower cells, VASP's r²SCAN+rVV10 gave the saddles' heights over their two ends within 0.008 eV of this program's on average (1.0% of their mean size), and 0.04 eV at worst."], "outcome": "On the lowest proposed path DFT couldn't converge this step's saddle, so the barrier is only an estimate, which may be too high or too low. The top is no stationary point: DFT relaxed it with its reacting coordinates held where PET-MAD's path was highest, and with springs on any other bond within the adsorbate that was about to part. Its distances from the slab were held too, as a first relaxation slid away from that point or was otherwise unsound. ", "top_above_the_reactants_eV": {"clean": {"rev-vdW-DF2": 0.22, "r²SCAN+rVV10": 0.28, "optB88-vdW": 0.23, "RPBE": 0.25}}, "top_above_the_free_molecule_eV": {"clean": {"rev-vdW-DF2": -1.78, "r²SCAN+rVV10": -1.85, "optB88-vdW": -1.76, "RPBE": -0.97}}, "in_rev-vdW-DF2": {"apart": {"AlCl3*": "Al to 4 Al and 1 Ti; Cl to 1 Al (×3)"}, "at_the_top": {"bonds_to_the_slab_Å": {"Al1–Ti(s)": [2.55], "Al1–Al(s)": [2.62, 2.69, 2.87, 2.99], "Cl2–Al(s)": [2.57], "Cl3–Al(s)": [2.32, 2.46], "Cl4–Al(s)": [2.56]}, "own_bonds_Å": {"Al1–Cl2": 2.25, "Al1–Cl4": 2.24}, "bader_charge_e": -1.54, "bader_charges_e": {"Al1": 0.95, "Cl2": -0.82, "Cl3": -0.84, "Cl4": -0.82}, "work_function_eV": {"the_layer_alone": 5.56, "with_it": 5.25}, "wavenumbers_cm-1": "79 91 97 118 142 146 168 172 210 236 396 413", "to_the_nearest_spectators_Å": ["Cl3–Cl(l) 3.15", "Cl3–Cl(l) 3.22", "Al1–Cl(l) 3.41"], "structure_Å": "Al1 0.00 0.00 0.48; Cl2 -1.85 0.62 1.61; Cl3 -1.15 -3.26 0.94; Cl4 1.61 0.88 1.76; Ti(s) 0.06 -0.45 -2.03; Al(s) 1.85 -2.00 -0.74; Al(s) -1.77 -1.86 -0.80; Al(s) 2.15 0.87 -0.74; Al(s) -2.10 0.89 -0.93; Al(s) -2.03 -4.77 -0.80; Cl(l) -3.46 -5.01 2.17; Cl(l) -3.97 -2.05 -0.06; Cl(l) -0.42 3.38 0.21"}}, "notes": ["In RPBE the reactant lies above the free molecule at this structure, so barriers and rates from that state mean little there."], "doubts": ["Some of these results are doubtful; see the notes after them."], "notes_on_the_results": {"doubts": ["AlCl3*, with the layer, moves an atom of the slab by about 1.87 Å, so it doesn't simply lie on the face as that was cut.", "In rev-vdW-DF2 3 of 6 starts of AlCl3* didn't stay as they were. The lowest of those bonded to a spectator, or changed or pushed off one, 0.11 eV above the given state.", "The top, with the layer, moves an atom of the slab by about 1.93 Å, so it doesn't simply lie on the face as that was cut.", "The layer itself may not last. In rev-vdW-DF2 a structure of it in which one of the slab's atoms left its site lay 0.17 eV lower, and was set aside."]}, "run_times": ["a search for a fragment's layers with the learned potential PET-MAD (108 atoms): 5,760 s on 16 vCPUs (AMD EPYC).", "anneals by molecular dynamics, and relaxations with a learned potential, and not DFT (96 atoms): 136 s on one shared H100.", "relaxations with a learned potential, and not DFT (96 atoms): 2 s on one shared H100.", "rev-vdW-DF2 relaxation of a slab in our DFT code, 5 runs (96 atoms): 104 to 498 s each on 16 vCPUs (AMD EPYC, Intel Xeon).", "rev-vdW-DF2 single point on a slab in our DFT code, with a search for lower electronic states, 3 runs (96 to 100 atoms): 35 to 394 s each on 16 vCPUs (AMD EPYC, Intel Xeon).", "a search for a fragment's poses with the learned potential PET-MAD (88 atoms): 583 s on 16 vCPUs (AMD EPYC).", "a search for a step's saddles with the learned potential PET-MAD, 2 runs (88 to 100 atoms): 718 to 1,232 s each on 16 vCPUs (Intel Xeon).", "a search for a fragment's poses among spectators with the learned potential PET-MAD (100 atoms): 1,877 s on 16 vCPUs (Intel Xeon).", "rev-vdW-DF2 search for a saddle and its ends in our DFT code, with the learned potential PET-MAD choosing the steps, 2 runs (100 atoms): 525 to 2,563 s each on 16 vCPUs (AMD EPYC, Intel Xeon).", "r²SCAN+rVV10 single point on a slab in our DFT code, with a search for lower electronic states, 2 runs (96 to 100 atoms): 171 to 313 s each on 16 vCPUs (AMD EPYC, Intel Xeon).", "optB88-vdW single point on a slab in our DFT code, with a search for lower electronic states, 2 runs (96 to 100 atoms): 70 to 103 s each on 16 vCPUs (AMD EPYC, Intel Xeon).", "RPBE single point on a slab in our DFT code, with a search for lower electronic states, 2 runs (96 to 100 atoms): 54 to 71 s each on 16 vCPUs (AMD EPYC, Intel Xeon).", "rev-vdW-DF2 relaxation of a held top in our DFT code, with the learned potential PET-MAD choosing the steps (100 atoms): 133 s on 16 vCPUs (Intel Xeon).", "rev-vdW-DF2 force constants of an adsorbate by finite differences in our DFT code (100 atoms): 493 s on 16 vCPUs (Intel Xeon)."]}